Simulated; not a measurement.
{"formula": "K2Pa2UTe6", "space_group": "C2/m", "property": "Bader charges", "method": {"name": "r²SCAN+rVV10, with Bader's analysis of the density", "program": "our DFT code", "known_error": "In our tests on over 100 crystals, our DFT code's and VASP's mean charges of an element differed by 0.01 e in the median, and by about 0.3 e at most, in perchlorates, where our DFT code's match a calculation with all the electrons."}, "notes": ["A Bader charge is not an oxidation state: in a salt it's usually smaller, and in an alloy it also counts how the atoms share the space.", "Our own script averages the atoms' charges, and gives any maximum of the density on a bond between two like atoms of a non-metal or metalloid to those atoms.", "Electrons between the atoms, as in an electride, count as an atom's unless the density has a maximum there.", "The values leave out spin–orbit coupling.", "The remaining notes are on the crystal's structure and ground state.", "Few compounds of Pa have been made, so a missing competing phase is likelier than usual.", "A partly filled 5f shell has several states in r²SCAN, and a calculation can end in one that is up to 0.1 eV per atom above the lowest, with another gap and another ranking of the magnetic orders. In our tests, r²SCAN's volumes for metals with moments on uranium, plutonium or americium ran from 6% too small to 15% too large.", "The ground state's moments on protactinium and uranium are the spins alone, without the orbital moments that spin–orbit coupling brings. The real moments on protactinium and uranium, and their order, may be quite different, and in many such metals they vanish.", "DFT can miss strong correlation in the 5f bands of protactinium and uranium, so the real states at the Fermi level may be quite different.", "r²SCAN+rVV10 can give a metal moments that are too large, or that the real one lacks, and can choose the wrong order."], "caution": "The crystal's structure or ground state is in some doubt; see the notes after the results.", "structure": {"cell": {"a": 7.715, "b": 13.122, "c": 8.687, "beta": 106.46}, "sites": [["K", "4g", 0, 0.1661, 0], ["Pa", "4h", 0, 0.334, 0.5], ["U", "2c", 0, 0, 0.5], ["Te", "4i", 0.2663, 0, 0.2821], ["Te", "8j", 0.2426, 0.1672, 0.7171]], "relaxed_in": "r²SCAN+rVV10", "starting_structure": "a calculated one from the Alexandria database"}, "values": {"mean_charges_e": {"K": 0.8, "Pa": 1.82, "U": 1.67, "Te": -1.15}, "mean_basin_volumes_Å3": {"K": 22.6, "Pa": 23.9, "U": 24.2, "Te": 49.4}}, "ground_state": {"method": "r²SCAN+rVV10", "program": "our DFT code", "energy_above_hull_meV_per_atom": 39, "magnetic_order": "ferromagnetic", "kind_of_order_is_decided_in_this_method": false}, "notes_on_the_results": {"notes": ["The remaining notes are on the crystal's structure and ground state.", "The magnetic order is undecided, since the lowest states are too close to rank with confidence.", "Spin–orbit coupling takes the ground state's density of states at the Fermi level from 0.51 to 0.61 per eV per atom."]}, "run_times": {"this_property": ["Our DFT code, r²SCAN+rVV10 single point with Bader charges (11 atoms, 240 k-points, spin-polarised): 4.9 min on 16 vCPUs (Intel Xeon)."]}}